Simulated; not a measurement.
{"formula": "Rb2ZnSn", "space_group": "Cmcm", "property": "band gap", "method": {"name": "HSE06, without phonons or spin–orbit coupling, but for the values that name the coupling", "program": "dft", "known_error": "In our tests on 27 semiconductors to which it gave under 1 eV, HSE06 missed the measured gap by 0.2 eV on average."}, "notes": ["The change that spin–orbit coupling makes to the gap is from HSE06 made self-consistent with it.", "Coordinates of k are in the reciprocal axes of the conventional cell."], "structure": {"cell": {"a": 11.403, "b": 8.259, "c": 6.721}, "sites": [["Rb", "8g", 0.1665, 0.3455, 0.25], ["Zn", "4a", 0, 0, 0], ["Sn", "4c", 0, 0.7623, 0.25]], "relaxed_in": "r²SCAN", "starting_structure": "a calculated one, made by putting other elements into a structure from the Materials Project or the Crystallography Open Database and relaxing it with the learned potential PET-OMat"}, "values": {"band_gap_eV": 0.83, "gap_type": "indirect", "valence_top_at": "zone-boundary point k = (1, 0, 0)", "conduction_bottom_at": "Γ", "least_direct_gap_eV": 0.98, "least_direct_gap_at": "Γ", "band_gap_with_spin_orbit_eV": 0.84, "least_direct_gap_with_spin_orbit_eV": 0.99}, "ground_state": {"method": "r²SCAN", "program": "dft", "energy_above_hull_meV_per_atom": 0, "band_gap_eV": 0.65, "band_gap_with_spin_orbit_eV": 0.66, "magnetic_order": "none"}, "run_times": {"this_property": ["HSE06 single point with band energies, 2 runs (8 atoms): 11 s (3×3×3 k-mesh, bands at 2 k-points) and 26 s (60 k-points, bands at 6 k-points) on 16 vCPUs.", "HSE06+SOC single point with band energies (8 atoms, 3×3×3 k-mesh, bands at 2 k-points): 56 s on 16 vCPUs (AMD EPYC).", "Together these used 25 vCPU-minutes."]}}